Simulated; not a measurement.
{"material": "amorphous Si₆₃Y₃₇ oxide", "family": "silicate glasses and oxynitrides", "design": {"base": "Si", "second": "Y", "second_percent": 37, "third": null, "third_percent": 0, "fourth": null, "fourth_percent": 0, "nitrogen": 0}, "nominal_atomic_percent": {"O": 64.48, "Si": 22.38, "Y": 13.14}, "method": "One cell of this glass, which learned potentials quenched from the melt and DFT then relaxed. One cell's values scatter about the glass's. Springs kept the hot anions from pairing. So fast a quench leaves more disorder than a real glass has, and the composition may really crystallise or unmix. VASP then calculated the cells in r²SCAN+rVV10 at one k-point, without spin. A cell counts as relaxed if no force is over 0.15 eV/Å. A learned potential proposes how the ions follow a strain or a field, and directions in which it slides are pinned. That can leave one cell's modulus a fifth too high. The moduli are Voigt's averages, an upper bound. Neighbours are counted within 1.32 times the cation's usual distance to its three nearest anions, and their means are over the cations. The mean bond length averages each kind of bond's median. The formation energy is from the elements' crystals and molecules, whose runs had their own cutoff and k-meshes, with no correction. The electrons' responses are plain r²SCAN's. The spectrum is of independent electrons on a finer mesh, with the empty bands raised by HSE06's shift. Tauc's line is fitted where α is 30,000 to 200,000 per cm, and no gap is given where it ends well below the cells' lowest transitions. The index is at 633 nm, from ε∞ in a finite field, with that spectrum's dispersion.", "check_against_measurements": {"summary": "Against measurements on dense films and bulk glasses of oxides and oxynitrides, this method's mean error, and its root-mean-square error in a change, were: density 1% low and 5% (45 cases); Young's modulus 18% low and 21% (29 cases); index 1% high and 3% (34 cases); dielectric constant κ 3% low and 37% (76 cases); Tauc gap 13% low and 23% (31 cases, and 1 with no value). Over amorphous materials of all sorts, they were 1% high and 2% for 50 bond lengths, and 1% high and 13% for 53 coordination numbers. No formation energy or thermal conductivity was compared.", "properties": {"density": {"bar": "met", "least_change_taken_as_resolved": "12%"}, "Young's modulus": {"bar": "missed, with an error in a change of 21% (23% among films), against a bar of 11% and 64% for predicting no change", "least_change_taken_as_resolved": "26%"}, "refractive index": {"bar": "missed, with an error in a change of 4.1% among films, against a bar of 3.5% and 19% for predicting no change", "least_change_taken_as_resolved": "7%"}, "dielectric constant κ": {"bar": "missed, with an error in a change of 37% (45% among films), against a bar of 15% and 90% for predicting no change", "least_change_taken_as_resolved": "57%"}, "Tauc gap": {"bar": "missed, with an error in a change of 23%, against a bar of 9% and 39% for predicting no change", "least_change_taken_as_resolved": "26%"}, "mean bond length": {"bar": "missed, with an error in a change of 2.7% among films, against a bar of 2% and 22% for predicting no change", "least_change_taken_as_resolved": "4%"}, "mean coordination number": {"bar": "missed, with an error in a change of 13% (15% among films), against a bar of 10% and 69% for predicting no change", "least_change_taken_as_resolved": "17%"}}}, "atoms_in_the_cell": {"O": 67, "Si": 23, "Y": 14}, "density_g_per_cm3": 3.565, "youngs_modulus_gpa": 83.856, "mean_coordination": 4.919, "mean_bond_length_angstrom": 1.955, "formation_energy_ev_per_atom": -3.294, "bulk_modulus_gpa": 62.904, "shear_modulus_gpa": 32.812, "failures": [], "structure_from_the_learned_potential": {"cubic_cell_side_angstrom": 11.173, "positions_angstrom": {"O": [[4.962, 2.649, 5.098], [2.106, 3.59, 4.482], [10.672, 4.677, 3.948], [1.94, 5.841, 6.678], [4.312, 6.05, 5.462], [2.422, 1.18, 0.881], [8.209, 7.096, 1.078], [5.732, 8.903, 6.14], [8.353, 7.672, 5.891], [10.096, 8.47, 10.206], [6.548, 5.099, 1.566], [0.641, 10.969, 10.933], [4.547, 8.311, 9.268], [4.262, 0.352, 2.484], [3.129, 9.058, 2.389], [2.256, 6.715, 4.159], [4.901, 4.141, 10.865], [3.726, 10.359, 4.767], [0.169, 0.106, 5.614], [4.777, 3.105, 2.083], [9.687, 9.472, 6.844], [9.788, 0.695, 7.525], [10.549, 2.244, 0.364], [10.2, 5.83, 10.173], [4.32, 5.746, 8.848], [8.238, 5.66, 3.441], [9.574, 4.625, 1.429], [6.613, 2.399, 7.288], [0.822, 7.252, 8.733], [6.217, 9.38, 1.129], [7.305, 4.251, 8.846], [2.876, 8.184, 6.516], [3.101, 1.26, 7.001], [10.703, 5.264, 7.524], [4.018, 5.54, 2.009], [8.666, 1.177, 1.792], [10.136, 8.944, 4.306], [0.228, 2.222, 3.627], [8.775, 3.026, 3.464], [7.575, 1.779, 5.019], [9.028, 0.245, 3.956], [6.481, 1.423, 2.872], [6.409, 7.425, 3.069], [10.876, 3.211, 9.137], [6.472, 7.126, 7.862], [4.061, 3.107, 8.769], [10.414, 10.141, 1.953], [7.034, 4.724, 6.12], [11.094, 7.417, 6.184], [2.195, 1.305, 9.448], [3.038, 10.158, 10.336], [0.341, 2.818, 6.55], [6.339, 6.573, 10.396], [1.298, 4.327, 2.072], [1.857, 0.077, 3.415], [7.912, 2.956, 11.04], [9.094, 3.362, 7.076], [5.804, 0.243, 6.051], [0.971, 7.017, 0.268], [0.751, 10.355, 8.087], [7.211, 9.683, 9.616], [6.022, 9.92, 3.809], [8.187, 9.313, 2.616], [8.923, 0.533, 10.511], [5.577, 1.17, 0.337], [4.821, 0.701, 8.989], [2.296, 4.562, 10.246]], "Si": [[2.179, 0.278, 10.773], [3.516, 1.543, 8.488], [5.449, 6.937, 9.134], [0.805, 3.767, 3.496], [10.658, 3.665, 7.622], [3.231, 10.456, 3.165], [8.018, 1.539, 3.297], [9.336, 4.498, 3.004], [6.588, 9.03, 2.628], [5.027, 4.536, 1.268], [7.52, 3.825, 7.318], [6.14, 1.819, 5.789], [5.263, 10.127, 5.229], [5.223, 1.474, 1.875], [9.817, 8.261, 5.726], [11.068, 7.205, 10.234], [0.576, 6.43, 7.285], [10.792, 10.692, 7.006], [7.396, 6.382, 2.235], [3.739, 4.473, 9.651], [9.514, 9.994, 3.252], [8.948, 1.818, 0.35], [2.848, 6.813, 5.669]], "Y": [[9.839, 1.859, 5.471], [5.244, 10.136, 10.508], [6.186, 2.388, 9.699], [10.862, 1.018, 9.439], [2.467, 8.888, 8.485], [0.476, 0.786, 1.847], [7.412, 9.115, 7.611], [4.027, 4.317, 4.108], [1.944, 1.395, 5.256], [0.341, 4.313, 0.045], [2.33, 7.063, 2.067], [8.63, 9.45, 0.198], [6.422, 6.689, 5.679], [8.107, 5.306, 10.741]]}}, "structure_relaxed_by_dft": {"cubic_cell_side_angstrom": 11.134, "positions_angstrom": {"O": [[4.908, 2.415, 5.11], [2.197, 3.604, 4.448], [10.648, 4.657, 3.993], [1.931, 5.816, 6.687], [4.273, 6.04, 5.431], [2.385, 1.274, 0.883], [8.187, 7.069, 1.085], [5.605, 8.766, 6.103], [8.315, 7.663, 5.846], [10.059, 8.472, 10.166], [6.543, 5.05, 1.574], [0.632, 10.964, 10.901], [4.534, 8.3, 9.201], [4.229, 0.29, 2.413], [3.173, 8.937, 2.42], [2.149, 6.728, 4.182], [4.871, 4.115, 10.837], [3.701, 10.398, 4.757], [0.209, 0.151, 5.579], [4.808, 3.037, 2.097], [9.617, 9.507, 6.766], [9.751, 0.76, 7.466], [10.507, 2.27, 0.358], [10.153, 5.828, 10.137], [4.331, 5.721, 8.789], [8.205, 5.63, 3.464], [9.565, 4.618, 1.456], [6.612, 2.324, 7.283], [0.828, 7.26, 8.724], [6.179, 9.331, 1.119], [7.255, 4.244, 8.778], [2.827, 8.176, 6.496], [3.07, 1.173, 6.978], [10.625, 5.305, 7.509], [4.038, 5.456, 2.093], [8.653, 1.185, 1.788], [10.131, 8.887, 4.26], [0.306, 2.267, 3.582], [8.743, 3.007, 3.484], [7.567, 1.702, 5.02], [9.058, 0.232, 3.927], [6.47, 1.317, 2.88], [6.374, 7.377, 3.066], [10.779, 3.232, 9.097], [6.496, 7.113, 7.838], [4.052, 3.099, 8.703], [10.354, 10.083, 1.887], [6.84, 4.619, 6.032], [11.06, 7.442, 6.197], [2.181, 1.333, 9.413], [3.03, 10.164, 10.334], [0.353, 2.883, 6.516], [6.289, 6.558, 10.381], [1.305, 4.478, 2.091], [1.821, 0.011, 3.35], [7.865, 2.996, 11.028], [9.036, 3.416, 6.978], [5.882, 0.093, 6.127], [0.96, 6.986, 0.276], [0.71, 10.343, 8.064], [7.183, 9.662, 9.554], [5.975, 9.86, 3.811], [8.137, 9.277, 2.622], [8.849, 0.59, 10.44], [5.604, 1.139, 0.326], [4.806, 0.698, 8.954], [2.286, 4.566, 10.187]], "Si": [[2.167, 0.33, 10.753], [3.501, 1.535, 8.446], [5.441, 6.923, 9.086], [0.869, 3.827, 3.5], [10.591, 3.703, 7.581], [3.21, 10.366, 3.132], [8.005, 1.5, 3.303], [9.32, 4.48, 3.029], [6.542, 8.981, 2.62], [5.02, 4.477, 1.288], [7.447, 3.797, 7.249], [6.149, 1.685, 5.814], [5.21, 10.034, 5.226], [5.229, 1.41, 1.866], [9.783, 8.255, 5.697], [11.027, 7.203, 10.204], [0.576, 6.439, 7.284], [10.744, 10.704, 6.956], [7.377, 6.341, 2.239], [3.735, 4.458, 9.6], [9.493, 9.931, 3.213], [8.907, 1.85, 0.349], [2.806, 6.795, 5.655]], "Y": [[9.862, 1.916, 5.405], [5.224, 10.099, 10.465], [6.191, 2.363, 9.664], [10.809, 1.047, 9.395], [2.458, 8.929, 8.445], [0.433, 0.793, 1.838], [7.333, 9.159, 7.534], [4.176, 4.22, 4.198], [2.022, 1.359, 5.171], [0.347, 4.331, 0.053], [2.298, 6.933, 2.09], [8.582, 9.43, 0.185], [6.395, 6.665, 5.65], [8.066, 5.302, 10.68]]}}, "run_times": ["melt and quench on the learned potential PET-MAD-S 1.6 (with VASP's single points, to correct its pressure), 6 runs (96 to 104 atoms): 5,417 to 8,078 s each on 4 vCPUs (AMD EPYC).", "r²SCAN+rVV10 relaxation in VASP, 6 runs (96 to 104 atoms): 307 to 616 s each on 16 vCPUs (AMD EPYC, Intel Xeon).", "r²SCAN response to a field in VASP, 4 runs (96 to 104 atoms): 1,522 to 2,484 s each on 16 vCPUs (AMD EPYC).", "r²SCAN+rVV10 force constants in VASP, 4 runs (96 to 104 atoms): 418 to 834 s each on 16 vCPUs (AMD EPYC, Intel Xeon).", "r²SCAN+rVV10 elastic constants in VASP, 5 runs (96 to 104 atoms): 689 to 1,669 s each on 16 vCPUs (AMD EPYC, Intel Xeon).", "HSE06 levels in VASP, 4 runs (96 to 104 atoms): 216 to 337 s each on 16 vCPUs (AMD EPYC, Intel Xeon).", "r²SCAN optical spectrum in VASP, 4 runs (96 to 104 atoms): 516 to 811 s each on 16 vCPUs (AMD EPYC, Intel Xeon).", "r²SCAN+rVV10 elastic constants in VASP, with no result: 712 s on 16 vCPUs (AMD EPYC)."]}